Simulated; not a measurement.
{"formula": "Ca4RhAu", "space_group": "P4/mmm", "property": "optical response and colour of a metal", "method": {"name": "r²SCAN", "program": "dft", "known_error": "In our tests on 21 metals, its reflectance near 633 nm missed the measured one by 4 percentage points in the median, but by 19 to 28 in copper, TiN and AuAl₂, and in an earlier test by 38 in VN."}, "notes": ["The spectrum is that of independent particles, without local fields or spin–orbit coupling. The free electrons' damping isn't calculated, but taken as 0.1 eV. The transitions between bands are smeared by 0.1 eV, and their lifetimes, which would smooth peaks and dips, are left out.", "A reflectance is a flat surface's at normal incidence, and the colour is that of its mirror reflection in daylight. They and ε are means over polarisations. The film is free-standing and has that mean ε, and the sunlight is AM1.5G. The sphere is far smaller than the wavelength, and a value for a range is a mean over photon energy. The dip is the lowest clear local minimum from 390 to 750 nm, and its place is only rough.", "The lowest plasmon is taken as the first energy at which ε₁ rises through zero with an ε₂ under 2, or under 5 if that zero is sharp. The strongest peak of energy loss can lie far higher."], "structure": {"cell": {"a": 4.943, "c": 7.069}, "sites": [["Ca", "4i", 0, 0.5, 0.2369], ["Rh", "1a", 0, 0, 0], ["Au", "1d", 0.5, 0.5, 0.5]], "relaxed_in": "r²SCAN", "starting_structure": "a calculated one from the Alexandria database"}, "values": {"unscreened_plasma_energy_of_free_electrons_eV": 2.65, "least_unscreened_plasma_energy_over_polarisations_eV": 2.54, "polarisation_of_plasmon_and_onset": "none, as they are those of the mean ε", "lowest_plasmon_eV": 3.66, "interband_onset_eV": null, "width_of_clear_window_above_plasmon_eV": 0.0, "reflectance_percent": {"450 nm": 53, "550 nm": 63, "633 nm": 66, "650 nm": 66}, "permittivity_at_633_nm": {"ε1": -11, "ε2": 15}, "dip_in_reflectance": {"wavelength_nm": 480, "reflectance_percent": 49}, "interband_ε2": {"0.5 eV": 22, "0.75 eV": 28, "1 eV": 31, "1.25 eV": 31, "1.5 eV": 27, "2 eV": 14, "3 eV": 5.3, "5 eV": 3.7}, "plasmonic_quality_−ε1/ε2_at_633_nm": 0.72, "colour_CIELAB": {"L*": 83, "a*": 3, "b*": 8, "C*": 9}, "sunlight_absorbed_by_an_opaque_piece_percent": 41, "daylight_through_a_10_nm_film_percent": 40, "width_of_hyperbolic_range_eV": 0.0, "absorption_of_a_small_sphere_in_water_um2_per_um3": {"400 to 700 nm": 31, "700 to 1350 nm": 4.9}, "mean_interband_ε2_from_800_to_2500_nm": 29}, "ground_state": {"method": "r²SCAN", "program": "dft", "energy_above_hull_meV_per_atom": 67, "magnetic_order": "none"}, "notes_on_the_results": {"notes": ["The free electrons' plasma energy is 2.65 eV (2.7 across c and 2.5 along c). The mean ε₁ first rises through zero at 0.42 eV, but with an ε₂ of 30 that is too damped to count as a plasmon. The lowest zero that is sharp, or has little loss, is the plasmon at 3.66 eV. By axis, the lowest plasmons are: 3.67 eV (a zero at 0.43 eV is too damped) across c and 3.65 eV (a zero at 0.37 eV is too damped) along c.", "Up to 8 eV, the mean ε₂ of the transitions between bands has local peaks of 31 at 1.0 eV, 6.3 at 5.9 eV and 2.3 at 7.1 eV. It is already over 1 at 0.3 eV, the lowest energy that is looked at, so no onset is given. It is over 1 at the plasmon, so no clear window, in which it would stay under 1, opens there.", "At 633 nm, depending on the polarisation, it reflects 65% across c and 69% along c, a contrast of 4 points.", "Between 0.5 and 5 eV, a small sphere of it in water absorbs with its most prominent peak at 3.36 eV, where its cross-section for each volume is 161 μm² per μm³ and ε is −3.1 + 1.4i. The sphere's plasmon needs ε₁ near −3.5 and a small ε₂.", "From 3.86 eV to 4.09 eV, ε₁ is negative for one polarisation and positive for another, and that is the widest of several such stretches. But to count as hyperbolic it has to be larger in size than ε₂ in both, and no such range is 0.05 eV wide. Within that stretch it comes nearest at 3.96 eV, where ε is −0.39 + 3.3i across c and 0.75 + 2.8i along c.", "The remaining notes are on the crystal's structure and ground state.", "The crystal lies 67 meV per atom above another structure of this formula, one from Alexandria in space group C2/c."]}, "run_times": {"this_property": ["r²SCAN single point with independent-particle optics (6 atoms, 384 k-points, 192-point k-mesh for the optics, 112 bands, k·p interpolation between the k-points): 60 s on 4 vCPUs (Intel Xeon)."]}}